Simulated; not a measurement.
{"material": "amorphous Zn₁O₀.₇₃N₀.₁₈ on monolayer WS₂", "family": "amorphous insulators on monolayer channels", "design": {"channel": "WS2", "host": "Zn", "guest": null, "share": 0.3, "nitrogen": 0.2}, "what": "one periodic stack of amorphous Zn₁O₀.₇₃N₀.₁₈ and monolayer WS₂, with two interfaces", "formula": "W12Zn84H8N16O64S24", "method": "A stack is periodic, with one perfect trigonal prismatic sheet of 12 formula units between the two faces of a film of the insulator. The film was melted and quenched alone by the learned potential PET-MAD, with every mass set to 25 u, and four hydrogens on each face, which extra anions balance (two H₂O in an oxide). Restraints kept it within 21 Å, the anions apart, and each hydrogen on an anion near its face. That potential, with D3's dispersion, laid the sheet on the film and set the stack's height. Then r²SCAN+rVV10 relaxed its atoms for up to about eight steps at Γ, and r²SCAN at one other k-point lined up the sheet and the film's middle by the potentials at their atoms. The insulator's edges are medians over 5 cells of the glass alone, which PET-MAD quenched and r²SCAN relaxed. They are from PBE0 with 1/ε∞ of exact exchange, in one snapshot of PET-MAD's zero-point and 300 K vibrations. The sheet is cut from the 2H crystal, as r²SCAN+rVV10 relaxes that. Its edges are the free sheet's in HSE06, each moved as spin–orbit coupling moves r²SCAN's. The code is our DFT code, but for the crystal, the spin–orbit shifts and the glass's ε∞, which are VASP's.", "check_against_measurements": {"summary": "This method failed its check, against 20 barriers for holes by photoemission on MoS₂ and WS₂ of one or more layers. A change of insulator was 1.31 eV off (root mean square), where 0.5 was allowed and predicting no change gives 1.28. The values were 1.0 eV off, and the worst, one each of TiO₂ and ZnO, 2.5 eV. Three changes of channel on silica were 0.95 eV off, against 0.57. Six conduction edges by internal photoemission were from 0.4 eV too low to 1.4 eV too high. These figures are from before hydrogen was tethered to the anions in the melt. The channel's gap, which the barrier for electrons subtracts, is unchecked, as are the density, the permittivity and the bonds.", "properties": {}}, "caveats": ["The barriers rest on the dipoles of the film's faces, which the potential and the assumed amount of hydrogen set, and the standard errors leave that out. The potential feels no long-range field, and nothing keeps a film unpolarised. So a stack's barriers are for the film's middle, between faces whose own can differ by 2 eV. An insulator that is grown on a sheet may meet it quite differently, and its screening of the sheet's gap isn't included.", "A stack has a gap if r²SCAN gives it over 0.3 eV at its one k-point. The others are averaged in, and the mean is unsound if they are the majority.", "By our own rule, a cell is partly crystallised if its cations' strongest Bragg peak is over half a perfect crystal's. Glassy ones have 0.15 to 0.4 of it, and some lie between.", "The hybrid's gaps of these glasses can miss those of real films by about 2 eV either way. Silica's is 9.9 eV against a measured 8.9 (Afanas'ev and Stesmans, 2000).", "The quick quench leaves defects in some films, such as molecules of water, or silicon with under four anions."], "this_stack": {"electron_barrier_ev": 0.289, "hole_barrier_ev": -0.219, "r2scan_gap_at_one_k_point_ev": 1.126}, "mean_of_all_stacks": {"electron_barrier_ev": 0.245, "hole_barrier_ev": -0.177, "percent_with_a_gap": 100.0}, "partly_crystallised": false, "strongest_bragg_peak_of_the_cations": 0.194, "closest_pair_across_without_hydrogen": {"atoms": "S–Zn", "angstrom": 2.64}, "hydrogens_on_no_anion": 0, "oxygens_with_two_or_more_hydrogens": 0, "quench_ps": 15.9, "structure_from_learned_potential": {"lattice_angstrom": [[10.97, 0.0, 0.0], [-5.485, 9.5, 0.0], [0.0, 0.0, 27.9]], "sites_fractional": [["W", 0.1217, 0.642, 0.0588], ["S", 0.7884, 0.3086, 0.0013], ["S", 0.7875, 0.3082, 0.1134], ["W", 0.2887, 0.9744, 0.0584], ["S", 0.9563, 0.6425, 0.002], ["S", 0.9537, 0.641, 0.1142], ["W", 0.1209, 0.1408, 0.0573], ["S", 0.7873, 0.8062, 0.0023], ["S", 0.7876, 0.8086, 0.1133], ["W", 0.2872, 0.4739, 0.0582], ["S", 0.9553, 0.1422, 0.0011], ["S", 0.9549, 0.1429, 0.1129], ["W", 0.4549, 0.809, 0.0582], ["S", 0.122, 0.4765, 0.0023], ["S", 0.121, 0.4739, 0.1145], ["W", 0.4547, 0.3066, 0.058], ["S", 0.1219, 0.9741, 0.0016], ["S", 0.1218, 0.9762, 0.114], ["W", 0.6205, 0.6407, 0.0583], ["S", 0.2891, 0.3079, 0.0019], ["S", 0.2867, 0.3054, 0.1132], ["W", 0.7883, 0.9754, 0.0571], ["S", 0.4533, 0.6399, 0.0031], ["S", 0.4546, 0.6427, 0.1139], ["W", 0.6215, 0.1412, 0.0574], ["S", 0.2876, 0.8075, 0.0027], ["S", 0.2894, 0.8088, 0.1148], ["W", 0.7885, 0.4751, 0.0578], ["S", 0.4545, 0.1404, 0.0017], ["S", 0.4565, 0.1418, 0.114], ["W", 0.9553, 0.8079, 0.0581], ["S", 0.6202, 0.4742, 0.002], ["S", 0.621, 0.4743, 0.1138], ["W", 0.9549, 0.309, 0.0576], ["S", 0.6211, 0.974, 0.0012], ["S", 0.6234, 0.9763, 0.1136], ["N", 0.533, 0.7176, 0.8941], ["Zn", 0.637, 0.8405, 0.7862], ["Zn", 0.1914, 0.0909, 0.417], ["Zn", 0.8394, 0.5128, 0.8379], ["O", 0.4777, 0.7285, 0.4562], ["Zn", 0.871, 0.4394, 0.4647], ["O", 0.5159, 0.0189, 0.4866], ["O", 0.0077, 0.4282, 0.7612], ["Zn", 0.9333, 0.3635, 0.2704], ["Zn", 0.538, 0.6704, 0.6915], ["O", 0.0185, 0.5278, 0.865], ["Zn", 0.2135, 0.0597, 0.688], ["Zn", 0.0645, 0.2864, 0.3453], ["Zn", 0.0885, 0.809, 0.7777], ["O", 0.8791, 0.9305, 0.9046], ["Zn", 0.1463, 0.2793, 0.58], ["N", 0.8966, 0.1143, 0.7188], ["O", 0.9651, 0.5602, 0.6715], ["Zn", 0.3721, 0.2676, 0.6182], ["Zn", 0.0898, 0.959, 0.2118], ["Zn", 0.7572, 0.4401, 0.6484], ["Zn", 0.8944, 0.0643, 0.8505], ["N", 0.7233, 0.6205, 0.2458], ["Zn", 0.9532, 0.0961, 0.6558], ["N", 0.2661, 0.5338, 0.6819], ["Zn", 0.8789, 0.4763, 0.3473], ["Zn", 0.7082, 0.529, 0.4129], ["Zn", 0.2188, 0.1481, 0.7882], ["Zn", 0.7131, 0.9023, 0.3334], ["O", 0.3686, 0.2579, 0.6886], ["Zn", 0.1337, 0.536, 0.8079], ["O", 0.1722, 0.8913, 0.6508], ["O", 0.5235, 0.2907, 0.229], ["O", 0.7367, 0.7121, 0.4331], ["Zn", 0.9788, 0.8989, 0.853], ["O", 0.8505, 0.7849, 0.6928], ["N", 0.2211, 0.9288, 0.543], ["Zn", 0.5249, 0.2643, 0.7327], ["O", 0.1757, 0.1857, 0.3628], ["Zn", 0.358, 0.5973, 0.6169], ["Zn", 0.3411, 0.3752, 0.3691], ["Zn", 0.6344, 0.2025, 0.2135], ["Zn", 0.3512, 0.3196, 0.2496], ["Zn", 0.2436, 0.252, 0.8855], ["N", 0.5706, 0.6562, 0.7557], ["Zn", 0.4847, 0.3933, 0.4772], ["Zn", 0.4692, 0.8299, 0.8567], ["Zn", 0.7837, 0.8106, 0.6296], ["Zn", 0.5001, 0.2864, 0.8401], ["O", 0.8196, 0.2477, 0.2205], ["Zn", 0.659, 0.336, 0.5504], ["Zn", 0.5631, 0.5477, 0.5855], ["O", 0.3347, 0.8491, 0.8966], ["O", 0.8687, 0.2569, 0.455], ["Zn", 0.5463, 0.1243, 0.6403], ["Zn", 0.2998, 0.9955, 0.8812], ["O", 0.1146, 0.8494, 0.3328], ["O", 0.1883, 0.383, 0.9054], ["Zn", 0.0107, 0.3543, 0.8892], ["O", 0.3564, 0.1924, 0.4628], ["O", 0.686, 0.327, 0.8225], ["O", 0.8968, 0.3058, 0.3419], ["O", 0.2316, 0.3304, 0.7673], ["O", 0.2201, 0.644, 0.5914], ["O", 0.6602, 0.3756, 0.4735], ["Zn", 0.1825, 0.0451, 0.3202], ["Zn", 0.7246, 0.7894, 0.2427], ["Zn", 0.0616, 0.7741, 0.4], ["Zn", 0.0384, 0.2745, 0.7505], ["O", 0.9116, 0.5689, 0.4085], ["O", 0.723, 0.2067, 0.5454], ["O", 0.4875, 0.4644, 0.4136], ["O", 0.0969, 0.1142, 0.8431], ["O", 0.1313, 0.1249, 0.6277], ["O", 0.9088, 0.8229, 0.5757], ["O", 0.5254, 0.5591, 0.5166], ["Zn", 0.834, 0.2081, 0.5974], ["Zn", 0.4327, 0.0348, 0.5454], ["O", 0.4111, 0.4765, 0.2062], ["Zn", 0.6139, 0.6038, 0.8783], ["O", 0.476, 0.0122, 0.2186], ["Zn", 0.2575, 0.6615, 0.7227], ["O", 0.6906, 0.4397, 0.716], ["Zn", 0.0435, 0.2826, 0.4812], ["O", 0.3692, 0.1815, 0.8924], ["O", 0.4693, 0.9451, 0.6051], ["N", 0.2447, 0.7739, 0.4112], ["O", 0.9792, 0.6012, 0.5129], ["Zn", 0.9048, 0.6484, 0.2412], ["O", 0.4545, 0.4398, 0.848], ["Zn", 0.4064, 0.8575, 0.4495], ["O", 0.9756, 0.5503, 0.2853], ["Zn", 0.6873, 0.1551, 0.8279], ["N", 0.5689, 0.7057, 0.6251], ["Zn", 0.8661, 0.6335, 0.558], ["O", 0.5433, 0.0959, 0.7108], ["N", 0.0588, 0.9193, 0.4468], ["O", 0.8983, 0.6381, 0.7788], ["Zn", 0.103, 0.7986, 0.4916], ["Zn", 0.5015, 0.8908, 0.2593], ["Zn", 0.2984, 0.3853, 0.7015], ["N", 0.687, 0.9247, 0.2672], ["Zn", 0.1991, 0.5795, 0.4176], ["Zn", 0.4054, 0.5145, 0.7919], ["N", 0.0939, 0.7904, 0.2226], ["Zn", 0.6104, 0.8992, 0.6077], ["O", 0.0274, 0.2334, 0.2752], ["N", 0.169, 0.4808, 0.48], ["Zn", 0.7373, 0.1381, 0.7084], ["Zn", 0.8404, 0.0924, 0.2415], ["O", 0.2496, 0.8004, 0.7541], ["Zn", 0.2624, 0.8316, 0.6014], ["O", 0.3429, 0.4141, 0.5936], ["O", 0.8329, 0.8976, 0.8058], ["O", 0.5958, 0.1313, 0.3913], ["Zn", 0.7314, 0.6281, 0.7453], ["O", 0.3399, 0.7643, 0.2988], ["Zn", 0.9987, 0.747, 0.6768], ["Zn", 0.1027, 0.5278, 0.5387], ["O", 0.8502, 0.2011, 0.8661], ["Zn", 0.7862, 0.1636, 0.3914], ["O", 0.6755, 0.4345, 0.3458], ["O", 0.3978, 0.1497, 0.7846], ["O", 0.9219, 0.9755, 0.2092], ["Zn", 0.5518, 0.6672, 0.4041], ["O", 0.3195, 0.6176, 0.8249], ["Zn", 0.1071, 0.9549, 0.5924], ["Zn", 0.6502, 0.7483, 0.4902], ["Zn", 0.358, 0.5527, 0.4938], ["O", 0.4752, 0.1959, 0.5883], ["Zn", 0.9102, 0.9499, 0.7413], ["O", 0.7772, 0.9473, 0.4914], ["O", 0.3866, 0.0783, 0.3226], ["N", 0.7057, 0.4958, 0.5904], ["Zn", 0.5327, 0.1789, 0.4487], ["Zn", 0.3267, 0.8924, 0.3542], ["Zn", 0.1547, 0.709, 0.8822], ["O", 0.1041, 0.9806, 0.7456], ["N", 0.8137, 0.0143, 0.6058], ["Zn", 0.8774, 0.477, 0.7375], ["Zn", 0.3493, 0.5523, 0.8909], ["Zn", 0.8814, 0.9151, 0.4311], ["Zn", 0.7217, 0.0914, 0.494], ["Zn", 0.6141, 0.5459, 0.3061], ["O", 0.0788, 0.1576, 0.522], ["O", 0.2237, 0.4753, 0.365], ["Zn", 0.3788, 0.0865, 0.2504], ["O", 0.0301, 0.3641, 0.5903], ["Zn", 0.0898, 0.4995, 0.6444], ["O", 0.5744, 0.6987, 0.3376], ["Zn", 0.3695, 0.6071, 0.3184], ["O", 0.1172, 0.8479, 0.8483], ["O", 0.8253, 0.009, 0.3838], ["O", 0.2151, 0.1187, 0.2525], ["O", 0.7524, 0.2567, 0.6518], ["N", 0.5706, 0.9656, 0.8062], ["Zn", 0.5952, 0.4798, 0.2024], ["Zn", 0.1528, 0.7396, 0.2828], ["Zn", 0.5562, 0.2369, 0.3456], ["Zn", 0.8958, 0.9908, 0.5465], ["Zn", 0.1942, 0.068, 0.5055], ["N", 0.7743, 0.5851, 0.8919], ["Zn", 0.4291, 0.9787, 0.767], ["O", 0.4052, 0.4391, 0.3041], ["H", 0.3587, 0.4568, 0.1769], ["H", 0.1306, 0.764, 0.1933], ["H", 0.8905, 0.9619, 0.1763], ["H", 0.0972, 0.2181, 0.2595], ["H", 0.5605, 0.7595, 0.9275], ["H", 0.7445, 0.5105, 0.9179], ["H", 0.78, 0.8623, 0.9058], ["H", 0.8509, 0.6741, 0.9077]]}, "structure_after_r2scan": {"lattice_angstrom": [[10.97, 0.0, 0.0], [-5.485, 9.5, 0.0], [0.0, 0.0, 27.9]], "sites_fractional": [["W", 0.0626, 0.6126, 0.057], ["S", 0.728, 0.2802, 0.9993], ["S", 0.7279, 0.2791, 0.1121], ["W", 0.2297, 0.946, 0.0564], ["S", 0.8972, 0.6133, 0.0009], ["S", 0.8953, 0.6124, 0.1131], ["W", 0.0607, 0.1118, 0.0555], ["S", 0.7294, 0.7785, 0.0004], ["S", 0.7288, 0.7806, 0.1125], ["W", 0.228, 0.4455, 0.0561], ["S", 0.8951, 0.1133, 0.9989], ["S", 0.8946, 0.1145, 0.1114], ["W", 0.3958, 0.7796, 0.056], ["S", 0.0622, 0.4468, 0.9998], ["S", 0.0612, 0.4445, 0.1128], ["W", 0.3951, 0.2781, 0.0564], ["S", 0.0628, 0.9452, 0.9997], ["S", 0.0638, 0.9474, 0.1122], ["W", 0.5615, 0.6129, 0.0566], ["S", 0.2292, 0.2786, 0.0], ["S", 0.2262, 0.2766, 0.1118], ["W", 0.7288, 0.9469, 0.0556], ["S", 0.3945, 0.6117, 0.0003], ["S", 0.3945, 0.6132, 0.1125], ["W", 0.5617, 0.1125, 0.0559], ["S", 0.2279, 0.7784, 0.0002], ["S", 0.2304, 0.7798, 0.1128], ["W", 0.7288, 0.4463, 0.0563], ["S", 0.3949, 0.1122, 0.9998], ["S", 0.3961, 0.1123, 0.1129], ["W", 0.8963, 0.7796, 0.0566], ["S", 0.5613, 0.446, 0.0001], ["S", 0.5626, 0.4462, 0.1128], ["W", 0.8946, 0.2797, 0.0556], ["S", 0.5615, 0.9459, 0.9993], ["S", 0.5628, 0.9464, 0.1123], ["N", 0.5556, 0.7331, 0.8945], ["Zn", 0.6661, 0.8583, 0.7861], ["Zn", 0.2064, 0.106, 0.4175], ["Zn", 0.8717, 0.5346, 0.8368], ["O", 0.5031, 0.7454, 0.4534], ["Zn", 0.8899, 0.4229, 0.4746], ["O", 0.5452, 0.0325, 0.4901], ["O", 0.0118, 0.4195, 0.7667], ["Zn", 0.912, 0.3552, 0.268], ["Zn", 0.5684, 0.6878, 0.6916], ["O", 0.048, 0.5476, 0.8655], ["Zn", 0.2375, 0.0701, 0.6869], ["Zn", 0.0493, 0.2852, 0.3431], ["Zn", 0.1193, 0.8272, 0.7763], ["O", 0.9044, 0.9385, 0.9052], ["Zn", 0.178, 0.2903, 0.5772], ["N", 0.9225, 0.1265, 0.7159], ["O", 0.9901, 0.5684, 0.6723], ["Zn", 0.4001, 0.2756, 0.618], ["Zn", 0.0656, 0.9476, 0.2186], ["Zn", 0.7817, 0.4543, 0.6478], ["Zn", 0.9225, 0.082, 0.8512], ["N", 0.699, 0.6023, 0.2479], ["Zn", 0.9793, 0.1113, 0.6522], ["N", 0.2946, 0.5496, 0.6838], ["Zn", 0.877, 0.4666, 0.3503], ["Zn", 0.7431, 0.5338, 0.4215], ["Zn", 0.2448, 0.1629, 0.7879], ["Zn", 0.7095, 0.9021, 0.3317], ["O", 0.395, 0.2677, 0.6884], ["Zn", 0.1541, 0.5425, 0.8059], ["O", 0.1961, 0.8998, 0.6509], ["O", 0.5034, 0.2741, 0.2333], ["O", 0.7488, 0.708, 0.4323], ["Zn", 0.0074, 0.9151, 0.8519], ["O", 0.8764, 0.7972, 0.6921], ["N", 0.2391, 0.9274, 0.5421], ["Zn", 0.5509, 0.279, 0.7331], ["O", 0.1565, 0.1861, 0.3643], ["Zn", 0.3843, 0.6093, 0.6171], ["Zn", 0.3171, 0.3774, 0.3735], ["Zn", 0.6129, 0.1861, 0.2167], ["Zn", 0.3292, 0.3022, 0.2583], ["Zn", 0.2769, 0.2774, 0.8832], ["N", 0.5997, 0.673, 0.7563], ["Zn", 0.4949, 0.3954, 0.4777], ["Zn", 0.5045, 0.8573, 0.8587], ["Zn", 0.8067, 0.8174, 0.6286], ["Zn", 0.53, 0.306, 0.8403], ["O", 0.8004, 0.2378, 0.2171], ["Zn", 0.6839, 0.3521, 0.5506], ["Zn", 0.5847, 0.5581, 0.5835], ["O", 0.3649, 0.873, 0.8976], ["O", 0.8874, 0.2485, 0.4478], ["Zn", 0.5679, 0.1333, 0.6405], ["Zn", 0.3286, 0.0178, 0.8777], ["O", 0.1025, 0.8416, 0.3362], ["O", 0.214, 0.4024, 0.9061], ["Zn", 0.0354, 0.372, 0.8888], ["O", 0.3689, 0.1931, 0.4626], ["O", 0.7159, 0.3479, 0.8236], ["O", 0.8733, 0.2883, 0.3381], ["O", 0.2585, 0.3446, 0.7661], ["O", 0.2443, 0.6506, 0.5919], ["O", 0.6718, 0.3812, 0.472], ["Zn", 0.1608, 0.037, 0.326], ["Zn", 0.6834, 0.7608, 0.2499], ["Zn", 0.0515, 0.7744, 0.4035], ["Zn", 0.0655, 0.2845, 0.7486], ["O", 0.9391, 0.5614, 0.411], ["O", 0.7974, 0.2704, 0.5344], ["O", 0.4437, 0.4712, 0.4229], ["O", 0.1256, 0.1324, 0.8442], ["O", 0.1586, 0.1336, 0.6265], ["O", 0.9328, 0.8361, 0.5756], ["O", 0.5358, 0.5649, 0.516], ["Zn", 0.861, 0.2267, 0.5935], ["Zn", 0.4449, 0.0408, 0.5452], ["O", 0.3736, 0.4421, 0.2074], ["Zn", 0.6353, 0.6194, 0.8762], ["O", 0.4521, 0.9979, 0.2215], ["Zn", 0.2946, 0.6831, 0.7235], ["O", 0.7168, 0.4534, 0.716], ["Zn", 0.0617, 0.2801, 0.4771], ["O", 0.4004, 0.2031, 0.8936], ["O", 0.4913, 0.9565, 0.6048], ["N", 0.2475, 0.785, 0.4221], ["O", 0.0043, 0.6068, 0.5134], ["Zn", 0.8839, 0.6359, 0.2444], ["O", 0.4748, 0.4545, 0.8472], ["Zn", 0.4335, 0.8719, 0.4496], ["O", 0.9606, 0.5421, 0.2865], ["Zn", 0.7199, 0.1775, 0.8281], ["N", 0.5946, 0.7186, 0.625], ["Zn", 0.8968, 0.6506, 0.5561], ["O", 0.5729, 0.1135, 0.7108], ["N", 0.0698, 0.9302, 0.4461], ["O", 0.9301, 0.6551, 0.7773], ["Zn", 0.1555, 0.7961, 0.487], ["Zn", 0.4876, 0.8847, 0.2636], ["Zn", 0.3265, 0.3974, 0.6994], ["N", 0.676, 0.9196, 0.2654], ["Zn", 0.1756, 0.5796, 0.4186], ["Zn", 0.4287, 0.5301, 0.7899], ["N", 0.0728, 0.7802, 0.2256], ["Zn", 0.6338, 0.9103, 0.6064], ["O", 0.0168, 0.2409, 0.2708], ["N", 0.1736, 0.4802, 0.4789], ["Zn", 0.7662, 0.1539, 0.7055], ["Zn", 0.8305, 0.0856, 0.2376], ["O", 0.2831, 0.8221, 0.7534], ["Zn", 0.2833, 0.8359, 0.6017], ["O", 0.3691, 0.4234, 0.5974], ["O", 0.864, 0.9185, 0.806], ["O", 0.5851, 0.1133, 0.3921], ["Zn", 0.7595, 0.6424, 0.7449], ["O", 0.3289, 0.7661, 0.3052], ["Zn", 0.0227, 0.7552, 0.6769], ["Zn", 0.1254, 0.5293, 0.5404], ["O", 0.872, 0.2117, 0.8714], ["Zn", 0.7777, 0.1496, 0.3902], ["O", 0.6701, 0.4316, 0.355], ["O", 0.4256, 0.1654, 0.7864], ["O", 0.9269, 0.9956, 0.2028], ["Zn", 0.5703, 0.6699, 0.4026], ["O", 0.3403, 0.633, 0.823], ["Zn", 0.1312, 0.9622, 0.5921], ["Zn", 0.6626, 0.7521, 0.4909], ["Zn", 0.3703, 0.5531, 0.479], ["O", 0.5052, 0.2089, 0.5857], ["Zn", 0.9356, 0.9632, 0.7399], ["O", 0.7933, 0.95, 0.4921], ["O", 0.3717, 0.0793, 0.3296], ["N", 0.7335, 0.5149, 0.5899], ["Zn", 0.5433, 0.1806, 0.4504], ["Zn", 0.3153, 0.8943, 0.3613], ["Zn", 0.1888, 0.7292, 0.8796], ["O", 0.1311, 0.9975, 0.7453], ["N", 0.8353, 0.032, 0.6032], ["Zn", 0.9019, 0.4868, 0.7376], ["Zn", 0.3701, 0.572, 0.8882], ["Zn", 0.8909, 0.9208, 0.4315], ["Zn", 0.7486, 0.1028, 0.4942], ["Zn", 0.6021, 0.5289, 0.3119], ["O", 0.1017, 0.1648, 0.5211], ["O", 0.2003, 0.4778, 0.3637], ["Zn", 0.3619, 0.0735, 0.2576], ["O", 0.0619, 0.3719, 0.5938], ["Zn", 0.1172, 0.5094, 0.6461], ["O", 0.5691, 0.6949, 0.3355], ["Zn", 0.3606, 0.6079, 0.323], ["O", 0.1489, 0.8675, 0.8469], ["O", 0.8185, 0.9964, 0.383], ["O", 0.1969, 0.1029, 0.2581], ["O", 0.7732, 0.2682, 0.6477], ["N", 0.6036, 0.9864, 0.8069], ["Zn", 0.5634, 0.4591, 0.2074], ["Zn", 0.1407, 0.7338, 0.2855], ["Zn", 0.5478, 0.2328, 0.3514], ["Zn", 0.9191, 0.0004, 0.5459], ["Zn", 0.1948, 0.0524, 0.5034], ["N", 0.7954, 0.5999, 0.8903], ["Zn", 0.4609, 0.9979, 0.7677], ["O", 0.394, 0.4326, 0.3089], ["H", 0.3164, 0.4028, 0.1793], ["H", 0.1113, 0.7579, 0.1957], ["H", 0.8616, 0.9303, 0.1796], ["H", 0.0905, 0.2511, 0.2495], ["H", 0.5843, 0.7725, 0.9282], ["H", 0.764, 0.5192, 0.9141], ["H", 0.8043, 0.8727, 0.9042], ["H", 0.8694, 0.6862, 0.9081]]}, "definitions": "The barrier for holes is the channel's valence edge less the insulator's, and that for electrons is the insulator's conduction edge less the channel's. By our own rule, the glass's valence edge passes over one filled level for every 20 anions, which in oxides usually puts it 0.2 to 0.7 eV under the highest, and with nitrogen can put it further. Its conduction edge passes over up to as many empty levels that are spread over fewer than ten atoms.", "run_times": ["r²SCAN and HSE06 on the channel in our DFT code, 2 runs (3 to 12 atoms): 22 to 28 s each on 16 vCPUs (AMD EPYC, Intel Xeon).", "melt, quench and vibrations of the glass with PET-MAD, 6 runs (147 atoms): 2,649 to 4,424 s each on 4 vCPUs (AMD EPYC).", "r²SCAN relaxation of the glass in our DFT code, with no result: 371 s on 16 vCPUs (AMD EPYC).", "r²SCAN relaxation of the glass in our DFT code, 5 runs (147 atoms): 238 to 810 s each on 16 vCPUs (AMD EPYC, Intel Xeon).", "levels of the glass in our DFT code, once with HSE06 and twice with dielectric-dependent PBE0, 5 runs (147 atoms): 733 to 990 s each on 16 vCPUs (AMD EPYC).", "melt and quench of the film with PET-MAD, 16 runs (172 atoms): 2,183 to 4,288 s each on 4 vCPUs (AMD EPYC).", "relaxation of the sheet on the film with PET-MAD and D3, 16 runs (208 atoms): 386 to 976 s each on 4 vCPUs (AMD EPYC, Intel Xeon).", "r²SCAN+rVV10 relaxation of the stack in our DFT code, 16 runs (208 atoms): 102 to 219 s each on 16 vCPUs (AMD EPYC, Intel Xeon)."]}